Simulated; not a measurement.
{"formula": "Tl6PoO12", "space_group": "R-3", "property": "relaxed structure and formation energy", "method": {"name": "r²SCAN", "program": "our DFT code", "known_error": "On oxides and halides in our tests, it missed measured formation enthalpies by 0.07 eV per atom and volumes by 1% on average."}, "notes": ["A learned potential took the relaxation's first steps, and DFT finished it. No distortion of lower symmetry was looked for, except any that an order of spins or orbitals brings, so the crystal may be unstable against one.", "The values with spin–orbit coupling rest on a further run, with no atom moved. All the others leave it out. In our tests on six compounds, our DFT code and VASP differed by 0.01 eV per atom on average in the coupling's effect on the formation energy.", "The hull is built from a list of measured and predicted phases of these elements, in the same method. Most of those were relaxed by a learned potential and then loosely by DFT, which in a few left the potential's cell as it was.", "Without spin–orbit coupling, which lowers free atoms of Tl, Pb, Bi and Po, the cohesive energy is too high.", "The density takes Po's mass number as 209.", "A label such as O1 counts that element's sites, in the structure's order.", "Our list of phases has no other structure of this formula, so none was compared.", "Nearly all the compounds of Po from which the hull is built are copies of like elements' compounds, so a missing competing phase is likelier than usual.", "Polonium has no stable isotope, so this crystal is radioactive."], "caution": "Some of these results are doubtful; see the notes after them.", "values": {"formation_energy_eV_per_atom": -0.778, "energy_above_hull_meV_per_atom": 13, "cohesive_energy_eV_per_atom": 3.34, "band_gap_eV": 0.0, "states_at_fermi_level_per_eV_per_atom": 0.03, "unenhanced_sommerfeld_coefficient_mJ_per_K2_per_mol_of_atoms": 0.07, "density_g_per_cm3": 10.16, "volume_Å3_per_atom": 14.0, "magnetic_order": "none", "formation_energy_with_spin_orbit_eV_per_atom": -0.708, "band_gap_with_spin_orbit_eV": 0.0, "states_at_fermi_level_with_spin_orbit_per_eV_per_atom": 0.03, "dimensions_of_bonding": 3, "is_polar": false, "nearest_neighbours_Å": {"Po–O": 2.05, "Tl–O": 2.15}, "neighbours": {"Tl": "7 O (6 at 2.15 to 2.40 and 1 at 2.70 Å)", "Po": "6 O at 2.05 Å [PoO₆ octahedron, angles 86 to 94°]", "O1": "4 Tl at 2.15 to 2.40 Å", "O2": "1 Po at 2.05 Å and 3 Tl (1 at 2.34, 1 at 2.38 and 1 at 2.70 Å)"}, "shortest_distances_of_other_pairs_Å": {"Tl–Tl": 3.56, "Tl–Po": 3.61}, "lowest_mixture_of_other_formulas": [{"formula": "Tl2O3", "space_group": "Ia-3", "share_of_atoms": 0.789, "formation_energy_eV_per_atom": -0.783, "structure_is_from": "the Materials Project"}, {"formula": "PoO2", "space_group": "Pbca", "share_of_atoms": 0.158, "formation_energy_eV_per_atom": -1.09, "structure_is_by_analogy": true}, {"formula": "O2", "space_group": "C2/m", "share_of_atoms": 0.053, "formation_energy_eV_per_atom": -0.028, "structure_is_from": "the Materials Project"}], "energy_above_that_mixture_meV_per_atom": 13}, "structure": {"cell": {"a": 9.834, "c": 9.528}, "sites": [["Tl", "18f", 0.0403, 0.2549, 0.6476], ["Po", "3a", 0, 0, 0], ["O", "18f", 0.0218, 0.222, 0.3972], ["O", "18f", 0.0343, 0.1906, 0.8845]], "relaxed_in": "r²SCAN", "before_relaxation": {"source": "a guess, made by putting other elements into another crystal's structure, with its cell estimated from like compounds, by learned potentials and a fit to DFT's volumes", "space_group": "R-3", "cell": {"a": 9.797, "c": 9.594}, "sites": [["Tl", "18f", 0.0402, 0.2541, 0.6481], ["Po", "3a", 0, 0, 0], ["O", "18f", 0.0228, 0.222, 0.3979], ["O", "18f", 0.0351, 0.1928, 0.8858]]}}, "notes_on_the_results": {"notes": ["The states at the Fermi level are averaged over about 0.1 eV. Its bands overlap so little that this average may be what gives it most of them, so they and the Sommerfeld coefficient are only rough.", "Through its 7 O, Tl shares edges with 8 Tl and 1 Po, and corners with 2 Tl and 1 Po. Through its 6 O, Po shares edges with 6 Tl, and corners with 6 Tl.", "The formation energy is relative to hcp Tl, simple cubic Po and O₂ molecules.", "The PoO₂ in the mixture lies 73 meV per atom below a measured form, which is in space group Fm-3m (COD 1534201).", "The relaxed crystal is itself among the listed phases, one built by analogy with a form of Tl₆TeO₁₂.", "No moments survive from a start with parallel spins.", "Any gap is under 0.05 eV, as the valence and conduction bands touch or nearly do. They are at most 0.01 eV apart.", "With spin–orbit coupling any gap is at most 0.01 eV.", "Its bands, in r²SCAN, touch or overlap only slightly, and that functional can close a real gap."]}, "run_times": {"relaxation_and_ground_state": ["The learned potential PET-MAD, first guess at the structure, which DFT may not use (19 atoms): 12 s on 4 vCPUs (Intel Xeon).", "Our DFT code, r²SCAN single point, 2 runs (19 atoms): 13 s (81 k-points, light settings) and 31 s (54 k-points, spin-polarised) on 4 vCPUs (Intel Xeon).", "Our DFT code, r²SCAN single point, 2 runs (19 atoms): 6 s (325 k-points) and 10 s (81 k-points, spin-polarised, light settings) on 16 vCPUs.", "Our DFT code, r²SCAN relaxation (19 atoms, 160 k-points, 7 steps): 52 s on 16 vCPUs (Intel Xeon).", "Our DFT code, r²SCAN single point with band energies, 3 runs (19 atoms, 160 k-points): from 10 s (bands at 19 k-points) to 23 s (bands at 173 k-points) on 16 vCPUs (Intel Xeon), summing to 45 s.", "Our DFT code, r²SCAN single point with density of states (19 atoms, 81 k-points, 648-point k-mesh for the density of states): 12 s on 16 vCPUs (Intel Xeon).", "Our DFT code, r²SCAN+SOC single point with density of states (19 atoms, 81 k-points, 648-point k-mesh for the density of states): 4.2 min on 16 vCPUs (Intel Xeon).", "Our DFT code, r²SCAN+SOC single point with band energies (19 atoms, 81 k-points, bands at 10 k-points): 23 s on 16 vCPUs (AMD EPYC).", "Together these used 1.8 vCPU-hours."]}}